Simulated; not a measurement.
{"step": "Ni(CO)2* → Ni(CO)* + CO*", "face": "NiAl(110)", "about": "Part of a network of reactions for the thermal atomic layer deposition of NiAl on itself. The slab was cut from the crystal at rev-vdW-DF2's lattice (a = 2.881 Å), and is 6.2 Å thick, with its lowest 50% of atoms held and Al and Ni outermost. In rev-vdW-DF2 it had the lowest surface energy of 8 endings of 5 low-index faces that aren't polar, each in its smallest cell, at chemical potentials midway between those of the film's equilibria with its two neighbouring solids. In rev-vdW-DF2's tests of this slab with Cl, CO and an adatom, a finer k-mesh than the energies' moved an energy of adsorption by up to 0.02 eV (1.2%), a wider cell (where the site was the same) by 0.01 eV (1.1%), and more held layers by 0.04 eV (2.9%), where the percentages are of those energies' mean size.", "method": "Plane-wave PAW DFT in our DFT code. rev-vdW-DF2 made the structures and vibrations, from starts that learned potentials proposed, and r²SCAN+rVV10, optB88-vdW and RPBE are single points on those structures. optB88-vdW is close kin to rev-vdW-DF2, so their agreement shows little, and RPBE has no dispersion, so it binds large fragments too weakly. A star marks what is adsorbed. Each fragment is alone in its cell on a clean face, where a film that grows is crowded and rough. Energies are electronic, with no zero-point energy unless they say so. The slab is Al32Ni32, with its lowest 32 atoms held, in a cell of 0.94 nm² by 22.5 Å, with a dipole correction. Its k-mesh is 2×2 shifted for structures and 3×3 for energies, which are extrapolated from a Gaussian smearing of 0.2 eV. Each energy had a search for lower electronic states. rev-vdW-DF2's also tested for a magnet, and the other methods have spin only where it found one. Wavenumbers are with the slab held still, so by the reduced mass the stretch of a bond to one of its atoms is too low, by up to about half where that atom is much the lighter. Reactants and products are each at their lowest found, and apart, from runs that aren't among those timed here. Atoms count as bonded within 1.22 times the sum of their covalent radii plus 0.1 Å, and hollows of different stacking aren't told apart.", "search": "The learned potential PET-MAD began 18 scans and 40 guesses with the bonds half made, and refined the lowest, which it also tried at 24 other places. Another learned potential climbed from 32 copies of the lowest tops. DFT tried 5 of the lowest paths, and a lower one may exist. Moves between sites and conformers are taken to be faster than the step. One calculator jumped between all these structures, which is the likely cause of any warning on its trajectory's energy.", "known_errors": ["Against 15 barriers of small molecules on Ru, Rh, Ir and NiAl, derived from measurements (three are those of functionals that match molecular beams, one of them RPBE), the mean absolute error was 0.41 eV (46% of the mean size) in rev-vdW-DF2, 0.50 (55%) in r²SCAN+rVV10, 0.35 (39%) in optB88-vdW and 0.16 (18%) in RPBE. On average rev-vdW-DF2 put the 7 from the gas 0.56 eV (77%) too low, the 5 splittings on the surface 0.29 eV (31%) too low and the 3 recombinations 0.28 eV (22%) too high. In rev-vdW-DF2, 29 differences between them of over 0.2 eV (0.87 on average) were 58% off, and 86% had the right sign. So rev-vdW-DF2 missed our pass mark (0.2 eV and 25%, with differences under 50% off and 85% right in sign). RPBE met it. Trends between faces are barely tested. No measured case had a halogen, a precursor or a large ligand, or was on Mo or a silicide.", "In all 26 whole reactions that were checked against tabulated enthalpies (of metal halides, carbonyls and RuO₄), all four methods put the way from the gaseous precursor to the film too far uphill, by a mean 1.6 to 1.9 eV a molecule (47% to 57% of the mean size). Their spread doesn't show this error, and how it's shared among the steps is unknown.", "A random 162 steps were searched again on PET-MAD alone, about three times as hard and from another seed. In rev-vdW-DF2 its top was over 0.1 eV lower (about 14% of a typical barrier) in 24, and that much higher in 11. Only 10 of the lower ones were converged saddles that lead to the products, and those were at most 0.5 eV lower.", "As a test of the program alone, VASP made r²SCAN+rVV10 single points on the same structures for 1099 steps of smaller fragments without spin. Its barriers differed from our DFT code's by a mean 0.004 eV (0.6% of their mean size), and by at most 0.03."], "outcome": "The top is a saddle that was converged on DFT's forces, with a negative curvature along its mode. DFT relaxations from its two sides gave the structures before and after it. Those could stop at 0.05 eV/Å, so either may be a shelf and no true minimum.", "top_above_the_reactants_eV": {"rev-vdW-DF2": 0.53, "r²SCAN+rVV10": 0.55, "optB88-vdW": 0.51, "RPBE": 0.47, "range": "0.08 eV, 16% of their mean size (0.04 eV without RPBE)"}, "reaction_energy_eV": {"rev-vdW-DF2": 0.39, "r²SCAN+rVV10": 0.39, "optB88-vdW": 0.38, "RPBE": 0.28, "range": "0.11 eV, 31% of their mean size (0.01 eV without RPBE)", "signs": "agree"}, "rates": {"about": "By transition-state theory, at kT/h over the highest in free energy of the top and the two sides, with no tunnelling, diffusion or count of equivalent paths. Where two fragments meet, a constant is per site, and is to be multiplied by both coverages. The adsorbate's atoms vibrate harmonically on a rigid slab, with imaginary modes and those under 50 cm⁻¹ raised to that, which understates the entropy of what is loosely bound.", "°C": [200, 300, 400], "forward": {"rev-vdW-DF2_zero_point_change_to_the_top_eV": -0.01, "rev-vdW-DF2_prefactor_over_the_top_at_300_°C_per_s": "5.9e+12", "log10_rate_constant_per_s": {"rev-vdW-DF2": [7.2, 8.2, 8.9], "r²SCAN+rVV10": [7.0, 8.0, 8.8], "optB88-vdW": [7.5, 8.4, 9.1], "RPBE": [7.9, 8.8, 9.4], "range": [0.9, 0.8, 0.6], "range_without_RPBE": [0.5, 0.4, 0.3]}}, "backward": {"rev-vdW-DF2_zero_point_change_to_the_top_eV": -0.01, "rev-vdW-DF2_prefactor_over_the_top_at_300_°C_per_s": "2.1e+12", "log10_rate_constant_per_s": {"rev-vdW-DF2": [10.9, 11.1, 11.3], "r²SCAN+rVV10": [10.7, 11.0, 11.2], "optB88-vdW": [11.1, 11.3, 11.5], "RPBE": [10.4, 10.8, 11.0], "range": [0.7, 0.5, 0.5], "range_without_RPBE": [0.4, 0.3, 0.3]}}}, "in_rev-vdW-DF2": {"apart": {"Ni(CO)2*": "Ni to 2 Al and 2 Ni; C to 1 Ni", "Ni(CO)*": "Ni to 2 Al and 2 Ni", "CO*": "C to 1 Ni"}, "along_the_path": {"before": {"eV_against_the_top_on_the_structures_mesh": -0.53, "parting_Ni1–C2_Å": 1.85, "bonded": "Ni to 2 Al and 2 Ni; C to 1 Ni"}, "top": {"eV_against_the_top_on_the_structures_mesh": 0.0, "parting_Ni1–C2_Å": 2.5, "bonded": "Ni to 2 Al and 1 Ni; C to 1 Ni"}, "after": {"eV_against_the_top_on_the_structures_mesh": -0.09, "parting_Ni1–C2_Å": 3.28, "bonded": "Ni to 2 Al and 1 Ni; C to 1 Ni"}}, "at_the_top": {"bonds_to_the_slab_Å": {"Ni1–Ni(s)": [2.3], "Ni1–Al(s)": [2.31, 2.65], "C2–Ni(s)": [1.79]}, "own_bonds_Å": {"C2–O3": 1.16, "Ni1–C4": 1.75, "C4–O5": 1.15}, "bader_charge_e": -0.75, "bader_charges_e": {"Ni1": -0.27, "C2": 0.81, "O3": -1.1, "C4": 0.91, "O5": -1.1}, "work_function_eV": {"clean": 4.89, "with_it": 5.18}, "d_band_centre_of_the_bonded_atoms_when_clean_eV": -1.53, "largest_move_of_a_slab_atom_Å": 0.33, "wavenumbers_cm-1": "93i 40 46 51 84 136 178 280 373 379 386 402 507 1930 2017", "structure_Å": "Ni1 0.00 0.00 1.67; C2 -2.12 -1.30 1.93; O3 -2.37 -1.40 3.06; C4 0.83 -0.68 3.06; O5 1.45 -1.14 3.91; Al(s) 0.47 -1.45 -0.06; Al(s) 1.95 0.95 0.14; Ni(s) -0.54 1.09 -0.28; Ni(s) -2.08 -1.32 0.14"}}, "run_times": ["a search for a fragment's poses with the learned potential PET-MAD (69 atoms): 1,057 s on 16 vCPUs (AMD EPYC).", "a search for a step's saddles with the learned potential PET-MAD (69 atoms): 1,459 s on 16 vCPUs (AMD EPYC).", "rev-vdW-DF2 search for a saddle and its ends in our DFT code, with the learned potential PET-MAD choosing the steps, 2 runs (69 atoms): 451 to 873 s each on 16 vCPUs (AMD EPYC).", "rev-vdW-DF2 relaxation of a slab in our DFT code (64 atoms): 23 s on 16 vCPUs (AMD EPYC).", "rev-vdW-DF2 single point on a slab in our DFT code, with a search for lower electronic states, 3 runs (64 to 69 atoms): 11 to 210 s each on 16 vCPUs (AMD EPYC).", "r²SCAN+rVV10 single point on a slab in our DFT code, with a search for lower electronic states, 2 runs (64 to 69 atoms): 71 to 132 s each on 16 vCPUs (AMD EPYC).", "optB88-vdW single point on a slab in our DFT code, with a search for lower electronic states, 2 runs (64 to 69 atoms): 18 to 42 s each on 16 vCPUs (AMD EPYC).", "RPBE single point on a slab in our DFT code, with a search for lower electronic states, 2 runs (64 to 69 atoms): 17 to 43 s each on 16 vCPUs (AMD EPYC).", "searches for saddles and their ends with a learned potential, and not DFT (69 atoms): 11 s on one shared H100.", "rev-vdW-DF2 force constants of an adsorbate by finite differences in our DFT code (69 atoms): 343 s on 16 vCPUs (AMD EPYC)."]}